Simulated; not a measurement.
{"pair": "S–S", "atomic_numbers": [16, 16], "series": ["Short-range repulsion between S and another atom", "Short-range repulsion between two atoms of one element"], "about": "The energy of two neutral atoms as they're pushed together, over that of the separate atoms in the same method. It sets how an ion scatters and slows in plasma etching, sputtering and implantation. Each value is that of the lowest electronic state found with the nuclei at rest. A real collision can be too fast to stay in that state, and can eject electrons, and in a solid the neighbours change the last few eV.", "method": "All-electron calculations in PySCF, spin-unrestricted, with scalar relativity (spin-free X2C), Gaussian nuclei, density fitting and no spin–orbit coupling. The basis is Dyall's uncontracted all-electron triple-zeta one, to which we added even-tempered diffuse functions, and d and f functions in its gaps. It has no counterpoise correction. Of the functionals, r²SCAN is the main one, and only ωB97M-V has a term for dispersion.", "search": "At each distance r²SCAN searched the spins and the numbers of filled σ, π, δ and φ orbitals, in the like double-zeta basis, with real orbitals and the symmetry C2v. It moved one electron at a time, tried the neighbouring distances' configurations and orbitals, and tried opposite spins on the two atoms. The other methods ranked up to twelve of its configurations within 2 eV of its lowest, in that basis. Its own lowest few and each of theirs were then run in the triple-zeta basis, where each method gives its lowest. They all start from r²SCAN's orbitals, so they can miss a state that it puts higher or lacks, as where Hartree–Fock would part the two spins further, or slide into another of the same symmetry. No solution's stability was tested, so one may be a saddle point, and too high. For each free atom, up to eight within 2 eV were run in every method. A d-block atom was also run from every high-spin filling of its s and d orbitals, and of their hybrids. Under about 100 eV, Hartree–Fock then made a like search of its own for the pair, and gives the lower of its two results. MP2 and CCSD(T) weren't run on that search's states.", "correlated_methods": "CCSD(T) is unrestricted MP2 in the triple-zeta basis, plus the difference between CCSD(T) and MP2 in the double-zeta one, without its highest empty orbitals. For the pair it's the lowest over the configurations that are lowest in r²SCAN, ωB97M-V or MP2. A run with an amplitude over 0.6 has broken down, and isn't counted, for the pair or for an atom. CCSD(T) also needs the same Hartree–Fock determinant in both bases. So under 100 eV it isn't given where a jump in the difference between their MP2 correlation energies suggests otherwise, as at about 0.2% of points. MP2 and CCSD(T) correlate all 32 electrons.", "formulas": "ZBL, Kr–C and Molière aren't calculations of this pair. They're the general screened Coulomb formulas that simulators of sputtering and implantation use, with the last two on Firsov's screening length, as in SDTrimSP's manual (Mutzke et al., report IPP 2019-02).", "numerical_checks": "A sample of 89 pairs was searched again, about twice as widely. Atoms with open d shells are the hardest to search, and there is one such atom in 39 of those pairs, and two in 14. Of the sample's 1845 distances, the second search was over 0.05 eV lower at 5 (at worst by 0.08 eV, for Mg–La at 2.2 Å, or 4% of its energy of 2.11 eV), and the first at 4 (at worst by 0.12 eV, for Br–Zr at 2 Å, or 7.1% of its energy of -1.67 eV). At 24 test geometries of 12 pairs, a much finer grid, exact integrals on the same density, and dropping fewer nearly dependent functions each moved r²SCAN's repulsion by at most 0.004 eV, and at most 0.7%.", "lab_check": "This sort of pair hasn't been checked against measurements, which we have only for pairs of noble gases. Pairs of noble gases missed our check against 26 curves of 14 pairs, which were fitted to the scattering of fast beams between 1954 and 1974, and mostly come from one review (Leonas, Sov. Phys. Usp. 15, 266 (1973)). At the middles of those curves, from 0.4 to 78 eV, r²SCAN's closest approach is off by a mean 5.4% (the mark was 5%, the signed mean is +3.7% and the worst 13%), CCSD(T)'s by 5.4% and the ZBL formula's by 9.7%. In its changes between pairs, of a mean 0.61 Å, r²SCAN is off by 21% (the mark was a third), with the right sign in 219 of the 222 over 0.1 Å.", "free_atoms_in_r²SCAN": {"S": {"spin": 2, "highest_filled_level_eV": -6.39}}, "energies_eV": [{"distance_Å": 0.15, "r²SCAN": 9257.8, "LDA": 9241.6, "PBE0": 9256.5, "ωB97M-V": 9260.5, "Hartree–Fock": 9271.2, "MP2": 9260.4, "CCSD(T)": 9262.0, "ZBL": 8862.1, "Kr–C": 9145.0, "Molière": 8765.5}, {"distance_Å": 0.2, "r²SCAN": 5340.4, "LDA": 5326.5, "PBE0": 5338.9, "ωB97M-V": 5342.3, "Hartree–Fock": 5351.0, "MP2": 5340.9, "CCSD(T)": 5342.6, "ZBL": 5138.7, "Kr–C": 5367.1, "Molière": 5171.3}, {"distance_Å": 0.25, "r²SCAN": 3357.4, "LDA": 3344.8, "PBE0": 3355.8, "ωB97M-V": 3358.6, "Hartree–Fock": 3366.3, "MP2": 3357.1, "CCSD(T)": 3358.6, "ZBL": 3233.5, "Kr–C": 3432.6, "Molière": 3346.4}, {"distance_Å": 0.3, "r²SCAN": 2279.5, "LDA": 2267.6, "PBE0": 2277.8, "ωB97M-V": 2280.2, "Hartree–Fock": 2287.9, "MP2": 2279.2, "CCSD(T)": 2280.6, "ZBL": 2149.1, "Kr–C": 2321.0, "Molière": 2307.0}, {"distance_Å": 0.35, "r²SCAN": 1658.4, "LDA": 1647.1, "PBE0": 1656.7, "ωB97M-V": 1658.6, "Hartree–Fock": 1667.0, "MP2": 1658.3, "CCSD(T)": 1659.5, "ZBL": 1487.0, "Kr–C": 1632.0, "Molière": 1664.6}, {"distance_Å": 0.4, "r²SCAN": 1204.6, "LDA": 1196.1, "PBE0": 1203.7, "ωB97M-V": 1204.9, "Hartree–Fock": 1211.9, "MP2": 1205.0, "CCSD(T)": 1205.9, "ZBL": 1061.7, "Kr–C": 1181.6, "Molière": 1242.0}, {"distance_Å": 0.45, "r²SCAN": 872.6, "LDA": 865.6, "PBE0": 871.9, "ωB97M-V": 872.8, "Hartree–Fock": 878.2, "MP2": 872.4, "CCSD(T)": 873.1, "ZBL": 777.6, "Kr–C": 875.4, "Molière": 950.3}, {"distance_Å": 0.5, "r²SCAN": 646.5, "LDA": 640.7, "PBE0": 646.1, "ωB97M-V": 646.7, "Hartree–Fock": 651.3, "MP2": 646.2, "CCSD(T)": 646.8, "ZBL": 581.6, "Kr–C": 660.8, "Molière": 741.1}, {"distance_Å": 0.6, "r²SCAN": 380.6, "LDA": 376.2, "PBE0": 380.4, "ωB97M-V": 380.8, "Hartree–Fock": 384.6, "MP2": 380.4, "CCSD(T)": 380.7, "ZBL": 342.0, "Kr–C": 394.0, "Molière": 469.7}, {"distance_Å": 0.7, "r²SCAN": 241.9, "LDA": 238.2, "PBE0": 241.7, "ωB97M-V": 242.0, "Hartree–Fock": 245.6, "MP2": 241.8, "CCSD(T)": 242.1, "ZBL": 211.7, "Kr–C": 246.4, "Molière": 309.1}, {"distance_Å": 0.8, "r²SCAN": 161.7, "LDA": 158.8, "PBE0": 161.6, "ωB97M-V": 162.0, "Hartree–Fock": 165.3, "MP2": 162.0, "CCSD(T)": 162.2, "ZBL": 136.2, "Kr–C": 160.0, "Molière": 208.5}, {"distance_Å": 0.9, "r²SCAN": 108.0, "LDA": 105.4, "PBE0": 107.9, "ωB97M-V": 108.2, "Hartree–Fock": 111.5, "MP2": 108.1, "CCSD(T)": 108.4, "ZBL": 90.21, "Kr–C": 106.9, "Molière": 143.2}, {"distance_Å": 1.0, "r²SCAN": 69.71, "LDA": 67.46, "PBE0": 69.61, "ωB97M-V": 69.88, "Hartree–Fock": 72.93, "MP2": 69.72, "CCSD(T)": 70.12, "ZBL": 61.19, "Kr–C": 73.18, "Molière": 99.68}, {"distance_Å": 1.1, "r²SCAN": 42.5, "LDA": 40.53, "PBE0": 42.42, "ωB97M-V": 42.63, "Hartree–Fock": 45.44, "MP2": 42.48, "CCSD(T)": 42.88, "ZBL": 42.32, "Kr–C": 51.03, "Molière": 70.11}, {"distance_Å": 1.2, "r²SCAN": 24.1, "LDA": 22.43, "PBE0": 24.09, "ωB97M-V": 24.25, "Hartree–Fock": 26.82, "MP2": 24.13, "CCSD(T)": 24.53, "ZBL": 29.76, "Kr–C": 36.13, "Molière": 49.74}, {"distance_Å": 1.3, "r²SCAN": 12.19, "LDA": 10.74, "PBE0": 12.22, "ωB97M-V": 12.34, "Hartree–Fock": 14.73, "MP2": 12.28, "CCSD(T)": 12.65, "ZBL": 21.24, "Kr–C": 25.9, "Molière": 35.53}, {"distance_Å": 1.4, "r²SCAN": 4.688, "LDA": 3.412, "PBE0": 4.759, "ωB97M-V": 4.851, "Hartree–Fock": 7.129, "MP2": 4.839, "CCSD(T)": 5.186, "ZBL": 15.37, "Kr–C": 18.74, "Molière": 25.54}, {"distance_Å": 1.5, "r²SCAN": 0.112, "LDA": -1.053, "PBE0": 0.21, "ωB97M-V": 0.285, "Hartree–Fock": 2.499, "MP2": 0.315, "CCSD(T)": 0.635, "ZBL": 11.25, "Kr–C": 13.68, "Molière": 18.45}, {"distance_Å": 1.6, "r²SCAN": -2.56, "LDA": -3.655, "PBE0": -2.44, "ωB97M-V": -2.373, "Hartree–Fock": -0.177, "MP2": -2.308, "CCSD(T)": -2.014, "ZBL": 8.336, "Kr–C": 10.05, "Molière": 13.39}, {"distance_Å": 1.8, "r²SCAN": -4.657, "LDA": -5.7, "PBE0": -4.492, "ωB97M-V": -4.427, "Hartree–Fock": -2.16, "MP2": -4.325, "CCSD(T)": -4.078, "ZBL": 4.717, "Kr–C": 5.511, "Molière": 7.13}], "closest_approach": {"about": "The turning point of a head-on collision with that energy in the centre-of-mass frame, by interpolating each method's energies.", "values": [{"energy_eV": 1, "distance_Å": {"r²SCAN": 1.476, "LDA": 1.448, "PBE0": 1.478, "ωB97M-V": 1.48, "Hartree–Fock": 1.547, "MP2": 1.481, "CCSD(T)": 1.49, "ZBL": 2.418, "Kr–C": 2.395, "Molière": 2.447}, "formulas'_errors_in_%_of_r²SCAN's_distance": {"ZBL": 63.8, "Kr–C": 62.3, "Molière": 65.8}, "of_the_methods_but_Hartree–Fock": {"spread_in_%_of_r²SCAN's_distance": 2.9, "against_ZBL": "all stop the atoms closer together"}}, {"energy_eV": 3, "distance_Å": {"r²SCAN": 1.431, "LDA": 1.407, "PBE0": 1.433, "ωB97M-V": 1.435, "Hartree–Fock": 1.486, "MP2": 1.435, "CCSD(T)": 1.442, "ZBL": 1.969, "Kr–C": 2.008, "Molière": 2.081}, "formulas'_errors_in_%_of_r²SCAN's_distance": {"ZBL": 37.6, "Kr–C": 40.3, "Molière": 45.4}, "of_the_methods_but_Hartree–Fock": {"spread_in_%_of_r²SCAN's_distance": 2.4, "against_ZBL": "all stop the atoms closer together"}}, {"energy_eV": 10, "distance_Å": {"r²SCAN": 1.325, "LDA": 1.308, "PBE0": 1.325, "ωB97M-V": 1.326, "Hartree–Fock": 1.356, "MP2": 1.326, "CCSD(T)": 1.33, "ZBL": 1.539, "Kr–C": 1.602, "Molière": 1.692}, "formulas'_errors_in_%_of_r²SCAN's_distance": {"ZBL": 16.2, "Kr–C": 20.9, "Molière": 27.7}, "of_the_methods_but_Hartree–Fock": {"spread_in_%_of_r²SCAN's_distance": 1.7, "against_ZBL": "all stop the atoms closer together"}}, {"energy_eV": 30, "distance_Å": {"r²SCAN": 1.163, "LDA": 1.153, "PBE0": 1.163, "ωB97M-V": 1.164, "Hartree–Fock": 1.18, "MP2": 1.163, "CCSD(T)": 1.165, "ZBL": 1.198, "Kr–C": 1.255, "Molière": 1.351}, "formulas'_errors_in_%_of_r²SCAN's_distance": {"ZBL": 3.0, "Kr–C": 7.9, "Molière": 16.2}, "of_the_methods_but_Hartree–Fock": {"spread_in_%_of_r²SCAN's_distance": 1.1, "against_ZBL": "all stop the atoms closer together"}}, {"energy_eV": 100, "distance_Å": {"r²SCAN": 0.918, "LDA": 0.912, "PBE0": 0.918, "ωB97M-V": 0.919, "Hartree–Fock": 0.926, "MP2": 0.918, "CCSD(T)": 0.919, "ZBL": 0.874, "Kr–C": 0.917, "Molière": 0.999}, "formulas'_errors_in_%_of_r²SCAN's_distance": {"ZBL": -4.8, "Kr–C": -0.1, "Molière": 8.8}, "of_the_methods_but_Hartree–Fock": {"spread_in_%_of_r²SCAN's_distance": 0.8, "against_ZBL": "all stop the atoms farther apart"}}, {"energy_eV": 300, "distance_Å": {"r²SCAN": 0.651, "LDA": 0.648, "PBE0": 0.651, "ωB97M-V": 0.651, "Hartree–Fock": 0.654, "MP2": 0.651, "CCSD(T)": 0.651, "ZBL": 0.626, "Kr–C": 0.657, "Molière": 0.707}, "formulas'_errors_in_%_of_r²SCAN's_distance": {"ZBL": -3.7, "Kr–C": 1.0, "Molière": 8.7}, "of_the_methods_but_Hartree–Fock": {"spread_in_%_of_r²SCAN's_distance": 0.5, "against_ZBL": "all stop the atoms farther apart"}}, {"energy_eV": 1000, "distance_Å": {"r²SCAN": 0.4286, "LDA": 0.4275, "PBE0": 0.4285, "ωB97M-V": 0.4287, "Hartree–Fock": 0.4296, "MP2": 0.4286, "CCSD(T)": 0.4287, "ZBL": 0.4093, "Kr–C": 0.4274, "Molière": 0.4402}, "formulas'_errors_in_%_of_r²SCAN's_distance": {"ZBL": -4.5, "Kr–C": -0.3, "Molière": 2.7}, "of_the_methods_but_Hartree–Fock": {"spread_in_%_of_r²SCAN's_distance": 0.3, "against_ZBL": "all stop the atoms farther apart"}}, {"energy_eV": 3000, "distance_Å": {"r²SCAN": 0.2636, "LDA": 0.2631, "PBE0": 0.2636, "ωB97M-V": 0.2637, "Hartree–Fock": 0.264, "MP2": 0.2636, "CCSD(T)": 0.2637, "ZBL": 0.2588, "Kr–C": 0.2666, "Molière": 0.264}, "formulas'_errors_in_%_of_r²SCAN's_distance": {"ZBL": -1.9, "Kr–C": 1.1, "Molière": 0.1}, "of_the_methods_but_Hartree–Fock": {"spread_in_%_of_r²SCAN's_distance": 0.2, "against_ZBL": "all stop the atoms farther apart"}}]}, "momentum_transfer_cross_section": {"about": "The classical scattering integral of 1 − cos θ over the impact area, at that energy in the centre-of-mass frame, by our own quadrature. A calculated curve counts only where it's positive, so the pair's attraction is left out. The nuclear stopping is the energy that the moving atom loses to one at rest, integrated over the impact area, and so is that area times half its loss in a head-on collision. It's for the elements' mean masses, and leaves out electronic stopping.", "values": [{"energy_eV": 100, "area_Å²": {"r²SCAN": 3.18, "LDA": 3.13, "PBE0": 3.17, "ωB97M-V": 3.18, "Hartree–Fock": 3.23, "MP2": 3.18, "CCSD(T)": 3.18, "ZBL": 2.94, "Kr–C": 3.24, "Molière": 3.83}, "formulas'_errors_in_%_of_r²SCAN's_area": {"ZBL": -7.4, "Kr–C": 2.1, "Molière": 20.5}, "nuclear_stopping": {"S on S": {"energy_in_the_laboratory_eV": 200, "eV_Å²": {"r²SCAN": 318.0, "ZBL": 294.0}}}}, {"energy_eV": 300, "area_Å²": {"r²SCAN": 1.76, "LDA": 1.74, "PBE0": 1.76, "ωB97M-V": 1.76, "Hartree–Fock": 1.78, "MP2": 1.76, "CCSD(T)": 1.76, "ZBL": 1.57, "Kr–C": 1.73, "Molière": 2.04}, "formulas'_errors_in_%_of_r²SCAN's_area": {"ZBL": -10.7, "Kr–C": -1.7, "Molière": 16.0}, "nuclear_stopping": {"S on S": {"energy_in_the_laboratory_eV": 600, "eV_Å²": {"r²SCAN": 528.0, "ZBL": 471.0}}}}, {"energy_eV": 1000, "area_Å²": {"r²SCAN": 0.773, "LDA": 0.768, "PBE0": 0.773, "ωB97M-V": 0.773, "Hartree–Fock": 0.777, "MP2": 0.773, "CCSD(T)": 0.773, "ZBL": 0.708, "Kr–C": 0.777, "Molière": 0.863}, "formulas'_errors_in_%_of_r²SCAN's_area": {"ZBL": -8.4, "Kr–C": 0.5, "Molière": 11.6}, "nuclear_stopping": {"S on S": {"energy_in_the_laboratory_eV": 2000, "eV_Å²": {"r²SCAN": 773.0, "ZBL": 708.0}}}}, {"energy_eV": 3000, "area_Å²": {"r²SCAN": 0.327, "LDA": 0.326, "PBE0": 0.327, "ωB97M-V": 0.327, "Hartree–Fock": 0.328, "MP2": 0.327, "CCSD(T)": 0.327, "ZBL": 0.304, "Kr–C": 0.327, "Molière": 0.334}, "formulas'_errors_in_%_of_r²SCAN's_area": {"ZBL": -7.2, "Kr–C": 0.0, "Molière": 2.2}, "nuclear_stopping": {"S on S": {"energy_in_the_laboratory_eV": 6000, "eV_Å²": {"r²SCAN": 982.0, "ZBL": 911.0}}}}]}, "electronic_states": {"about": "In r²SCAN. The screening is the energy as a share of the bare nuclei's repulsion. The spin is the excess of electrons with one spin over those with the other, or 2S. Where S² is well over S(S + 1), the determinant mixes several spin states, and its spin needn't be the true ground state's. Other methods' spins are given where their lowest configuration's differs. A dipole is positive if the second atom's end is. The next configuration's energy is over the lowest's, and is given only where one that was run lies within 1 eV. It has to differ in its numbers of σ, π, δ or φ electrons, or of doubly filled orbitals.", "values": [{"distance_Å": 0.15, "screening": 0.377, "electrons": "16 σ, 12 π, 4 δ", "spin": 0, "S²": 0.0, "highest_filled_level_eV": -3.67, "spin_in_other_methods": {"Hartree–Fock": 2}, "next_configuration_eV": 0.25, "starts_tried": 7}, {"distance_Å": 0.2, "screening": 0.29, "electrons": "16 σ, 12 π, 4 δ", "spin": 0, "S²": 0.0, "highest_filled_level_eV": -2.45, "starts_tried": 8}, {"distance_Å": 0.25, "screening": 0.228, "electrons": "16 σ, 12 π, 4 δ", "spin": 0, "S²": 0.0, "highest_filled_level_eV": -6.13, "starts_tried": 6}, {"distance_Å": 0.3, "screening": 0.186, "electrons": "16 σ, 12 π, 4 δ", "spin": 0, "S²": 0.0, "highest_filled_level_eV": -8.62, "starts_tried": 7}, {"distance_Å": 0.35, "screening": 0.157, "electrons": "16 σ, 12 π, 4 δ", "spin": 0, "S²": 0.0, "highest_filled_level_eV": -8.98, "starts_tried": 8}, {"distance_Å": 0.4, "screening": 0.131, "electrons": "18 σ, 12 π, 2 δ", "spin": 0, "S²": 1.0, "highest_filled_level_eV": -7.36, "spin_in_other_methods": {"LDA": 2, "PBE0": 2, "ωB97M-V": 2, "Hartree–Fock": 2, "MP2": 2, "CCSD(T)": 2}, "next_configuration_eV": 0.7, "starts_tried": 13}, {"distance_Å": 0.45, "screening": 0.107, "electrons": "18 σ, 12 π, 2 δ", "spin": 0, "S²": 1.0, "highest_filled_level_eV": -7.13, "spin_in_other_methods": {"LDA": 2, "PBE0": 2, "ωB97M-V": 2, "Hartree–Fock": 2, "MP2": 2, "CCSD(T)": 2}, "starts_tried": 13}, {"distance_Å": 0.5, "screening": 0.0877, "electrons": "18 σ, 12 π, 2 δ", "spin": 0, "S²": 1.0, "highest_filled_level_eV": -6.87, "spin_in_other_methods": {"LDA": 2, "PBE0": 2, "ωB97M-V": 2, "Hartree–Fock": 2, "MP2": 2, "CCSD(T)": 2}, "next_configuration_eV": 0.98, "starts_tried": 12}, {"distance_Å": 0.6, "screening": 0.0619, "electrons": "18 σ, 12 π, 2 δ", "spin": 0, "S²": 1.0, "highest_filled_level_eV": -4.94, "spin_in_other_methods": {"LDA": 2, "PBE0": 2, "ωB97M-V": 2, "Hartree–Fock": 2, "MP2": 2, "CCSD(T)": 2}, "next_configuration_eV": 0.84, "starts_tried": 14}, {"distance_Å": 0.7, "screening": 0.0459, "electrons": "18 σ, 12 π, 2 δ", "spin": 0, "S²": 1.0, "highest_filled_level_eV": -3.14, "spin_in_other_methods": {"LDA": 2, "PBE0": 2, "ωB97M-V": 2, "Hartree–Fock": 2, "MP2": 2, "CCSD(T)": 2}, "next_configuration_eV": 0.71, "starts_tried": 16}, {"distance_Å": 0.8, "screening": 0.0351, "electrons": "18 σ, 13 π, 1 δ", "spin": 2, "S²": 2.02, "highest_filled_level_eV": -2.85, "next_configuration_eV": 0.3, "starts_tried": 19}, {"distance_Å": 0.9, "screening": 0.0264, "electrons": "18 σ, 14 π", "spin": 2, "S²": 2.01, "highest_filled_level_eV": -3.28, "starts_tried": 17}, {"distance_Å": 1.0, "screening": 0.0189, "electrons": "18 σ, 14 π", "spin": 2, "S²": 2.01, "highest_filled_level_eV": -3.38, "starts_tried": 15}, {"distance_Å": 1.1, "screening": 0.0127, "electrons": "18 σ, 14 π", "spin": 2, "S²": 2.01, "highest_filled_level_eV": -3.57, "starts_tried": 11}, {"distance_Å": 1.2, "screening": 0.00785, "electrons": "18 σ, 14 π", "spin": 2, "S²": 2.01, "highest_filled_level_eV": -3.84, "starts_tried": 24}, {"distance_Å": 1.3, "screening": 0.0043, "electrons": "18 σ, 14 π", "spin": 2, "S²": 2.01, "highest_filled_level_eV": -4.18, "starts_tried": 24}, {"distance_Å": 1.4, "screening": 0.00178, "electrons": "18 σ, 14 π", "spin": 2, "S²": 2.01, "highest_filled_level_eV": -4.54, "starts_tried": 24}, {"distance_Å": 1.5, "screening": 4.57e-05, "electrons": "18 σ, 14 π", "spin": 2, "S²": 2.01, "highest_filled_level_eV": -4.91, "starts_tried": 24}, {"distance_Å": 1.6, "screening": -0.00111, "electrons": "18 σ, 14 π", "spin": 2, "S²": 2.01, "highest_filled_level_eV": -5.26, "starts_tried": 24}, {"distance_Å": 1.8, "screening": -0.00227, "electrons": "18 σ, 14 π", "spin": 2, "S²": 2.01, "highest_filled_level_eV": -5.91, "starts_tried": 23}]}, "convergence_with_the_basis": [{"distance_Å": 0.25, "r²SCAN_eV": {"double_zeta": 3389.1, "triple_zeta": 3357.4, "quadruple_zeta": 3355.0}, "triple_over_quadruple_in_%": 0.1}, {"distance_Å": 0.7, "r²SCAN_eV": {"double_zeta": 244.5, "triple_zeta": 241.9, "quadruple_zeta": 241.7}, "triple_over_quadruple_in_%": 0.1}, {"distance_Å": 1.2, "r²SCAN_eV": {"double_zeta": 24.56, "triple_zeta": 24.1, "quadruple_zeta": 24.07}, "triple_over_quadruple_in_%": 0.1}, {"distance_Å": 1.4, "r²SCAN_eV": {"double_zeta": 4.956, "triple_zeta": 4.688, "quadruple_zeta": 4.674}, "triple_over_quadruple_in_%": 0.3}], "against_VASP": {"about": "How close VASP's PAW files can come. These are other runs than those above: r²SCAN without spin and with Fermi smearing of 0.3 eV, for the pair and its atoms, so that both codes treat spin and occupations alike. The values are free energies. VASP had its PBE-made files, a cubic box of 11 Å and the stated cutoff. Its error is against PySCF with all electrons, and includes those of its frozen cores, its overlapping spheres, its cutoff and its box, and that of PySCF's basis. The box's reached 3.5% in tests with Cs, at 3 eV. VASP's error is given as a percentage only where the all-electron repulsion is over 3 eV. A null is a run that didn't converge or finish, as VASP's may not where its spheres overlap far.", "values": [{"distance_Å": 0.7, "all_electrons_eV": 241.3, "VASP_eV": {"S at 400 eV": 256.8, "S_h at 900 eV": 232.0}, "error_in_%": {"S at 400 eV": 6.4, "S_h at 900 eV": -3.8}}, {"distance_Å": 0.8, "all_electrons_eV": 160.9, "VASP_eV": {"S at 400 eV": 181.7, "S_h at 900 eV": 162.6}, "error_in_%": {"S at 400 eV": 12.9, "S_h at 900 eV": 1.1}}, {"distance_Å": 0.9, "all_electrons_eV": 107.5, "VASP_eV": {"S at 400 eV": 122.1, "S_h at 900 eV": 110.0}, "error_in_%": {"S at 400 eV": 13.6, "S_h at 900 eV": 2.4}}, {"distance_Å": 1.0, "all_electrons_eV": 69.19, "VASP_eV": {"S at 400 eV": 75.96, "S_h at 900 eV": 69.56}, "error_in_%": {"S at 400 eV": 9.8, "S_h at 900 eV": 0.5}}, {"distance_Å": 1.1, "all_electrons_eV": 41.96, "VASP_eV": {"S at 400 eV": 43.98, "S_h at 900 eV": 41.37}, "error_in_%": {"S at 400 eV": 4.8, "S_h at 900 eV": -1.4}}, {"distance_Å": 1.2, "all_electrons_eV": 23.55, "VASP_eV": {"S at 400 eV": 23.57, "S_h at 900 eV": 22.94}, "error_in_%": {"S at 400 eV": 0.1, "S_h at 900 eV": -2.6}}, {"distance_Å": 1.3, "all_electrons_eV": 11.62, "VASP_eV": {"S at 400 eV": 11.09, "S_h at 900 eV": 11.19}, "error_in_%": {"S at 400 eV": -4.6, "S_h at 900 eV": -3.7}}, {"distance_Å": 1.4, "all_electrons_eV": 4.108, "VASP_eV": {"S at 400 eV": 3.603, "S_h at 900 eV": 3.825}, "error_in_%": {"S at 400 eV": -12.3, "S_h at 900 eV": -6.9}}, {"distance_Å": 1.5, "all_electrons_eV": -0.485, "VASP_eV": {"S at 400 eV": -0.834, "S_h at 900 eV": -0.667}}, {"distance_Å": 1.6, "all_electrons_eV": -3.175, "VASP_eV": {"S at 400 eV": -3.397, "S_h at 900 eV": -3.289}}, {"distance_Å": 1.8, "all_electrons_eV": -5.308, "VASP_eV": {"S at 400 eV": -5.408, "S_h at 900 eV": -5.347}}, {"distance_Å": 2.0, "all_electrons_eV": -5.35, "VASP_eV": {"S at 400 eV": -5.403, "S_h at 900 eV": -5.36}}]}, "run_times": ["a free atom's levels in PySCF, in r²SCAN and then Hartree–Fock, to choose its frozen core (1 atoms): 3 s on 16 vCPUs (AMD EPYC).", "all-electron runs of a free atom in PySCF: a search of its configurations in r²SCAN, and then LDA, PBE0, ωB97M-V, Hartree–Fock, MP2 and CCSD(T) (1 atoms): 21 s on 16 vCPUs (AMD EPYC).", "all-electron runs of the pair at each distance in PySCF: a search of its configurations in r²SCAN, and then LDA, PBE0, ωB97M-V, Hartree–Fock, MP2 and CCSD(T) (2 atoms): 1,852 s on 16 vCPUs (AMD EPYC).", "a search of the pair's configurations, in all-electron Hartree–Fock in PySCF (2 atoms): 48 s on 16 vCPUs (AMD EPYC).", "all-electron r²SCAN single points without spin in PySCF, of the pair and its atoms (2 atoms): 35 s on 16 vCPUs (Intel Xeon)."]}